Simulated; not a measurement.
{"formula": "CuAl5Te8", "space_group": "P-42m", "property": "electric field gradients and quadrupole couplings", "method": {"name": "r²SCAN+rVV10", "program": "dft", "known_error": "In our tests on 74 crystals, 83 quadrupole couplings of various elements lay typically 10% from the measured ones, and within 25% four times in five, though small ones can be far off."}, "notes": ["The gradients are for atoms at rest. Vzz is the tensor's principal value of largest size. A coupling is the size of eQVzz/h, for the isotope's tabulated quadrupole moment Q (Stone, IAEA, INDC(NDS)-0833, 2021). A site's number counts its element's sites in the structure's order.", "Spin–orbit coupling is left out, which can move the gradients at and beside Te. In our tests it moved some heavy elements' by next to nothing, and Bi's in Bi₂Se₃ by over half.", "The remaining notes are on the crystal's structure and ground state.", "r²SCAN+rVV10 puts Cu's and Ag's filled d levels too high, so such a compound's gap is typically 0.6 to 1.1 eV too narrow, and can close."], "caution": "The crystal's structure or ground state is in some doubt; see the notes after the results.", "values": {"sites": {"Cu": {"Vzz_1e21_V_per_m2": -1.14, "asymmetry": 0.0, "Vzz_axis": "along c", "isotope": "63Cu", "quadrupole_coupling_size_MHz": 6.05, "highest_NQR_line_MHz": 3.03}, "Al1": {"Vzz_1e21_V_per_m2": -0.032, "asymmetry": 0.0, "isotope": "27Al", "quadrupole_coupling_size_MHz": 0.113, "highest_NQR_line_MHz": 0.034}, "Al2": {"Vzz_1e21_V_per_m2": -1.47, "asymmetry": 0.7, "isotope": "27Al", "quadrupole_coupling_size_MHz": 5.22, "highest_NQR_line_MHz": 1.45}, "Te1": {"Vzz_1e21_V_per_m2": -24.8, "asymmetry": 0.25}, "Te2": {"Vzz_1e21_V_per_m2": -32.6, "asymmetry": 0.52}}}, "structure": {"cell": {"a": 5.917, "c": 12.037}, "sites": [["Cu", "1a", 0, 0, 0], ["Al", "1b", 0.5, 0.5, 0.5], ["Al", "4m", 0, 0.5, 0.2441], ["Te", "4n", 0.2338, 0.2338, 0.3831], ["Te", "4n", 0.2593, 0.2593, 0.8839]], "relaxed_in": "r²SCAN+rVV10", "starting_structure": "a calculated one, made by putting other elements into a structure from the Materials Project or the Crystallography Open Database and relaxing it with the learned potential PET-OMat"}, "ground_state": {"method": "r²SCAN+rVV10", "program": "dft", "energy_above_hull_meV_per_atom": 8, "magnetic_order": "none"}, "notes_on_the_results": {"notes": ["By Löwdin's projections, Cu's d orbitals hold 9.85 electrons, and dxy + dx²−y² − (dxz + dyz)/2 − dz² is −0.02, with z along the axis of Vzz. These counts move charge from anions to cations, so they compare only between sites with like neighbours, and to about 0.03 electron. A positive imbalance makes Vzz more positive, but uneven p orbitals, which aren't counted, often outweigh it.", "The remaining notes are on the crystal's structure and ground state.", "The crystal lies 8 meV per atom above another structure of this formula, one built by analogy with a form of CuIn₅Te₈, in space group C2."]}, "run_times": {"this_property": ["r²SCAN+rVV10 single point with electric field gradients (14 atoms, 100 k-points): 30 s on 4 vCPUs (AMD EPYC).", "r²SCAN+rVV10 single point (14 atoms, 100 k-points): 39 s on 4 vCPUs (AMD EPYC).", "Together these used 4.6 vCPU-minutes."]}}